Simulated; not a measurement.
{"formula": "Ba2AlNbO6", "space_group": "Fm-3m", "property": "point defect", "of": {"defect": "Si on Al's site"}, "method": {"name": "HSE06 supercell at one k-point, with the atoms held where r²SCAN left them after a search in PBEsol, and corrected for its size", "program": "VASP 6.6.1, with our DFT code for the band gap and the permittivities, and pydefect 0.10.1 for the correction"}, "notes": ["Charges from +1 to −1 were calculated, in a supercell of 60 atoms whose images lie 9.8 Å apart. There, at one mean-value k-point, away from Γ, VASP relaxed ten defect structures with PBEsol, and then, with r²SCAN, the best at each charge that the defect held. A relaxation stops, often at its first step in the second functional, once it is predicted to gain under 4 meV more in the first or 8 meV in the second, and that gain is counted. One that runs out of steps may have up to 50 meV left. The size correction (after Kumagai and Oba) uses a static permittivity of 28.", "Only the nearest neighbours are listed, so longer bonds may be left out.", "In such a compound of Nb, HSE06's gap may be too wide as well as too narrow, and the levels' depths err with it.", "The remaining notes are on the crystal's structure and ground state.", "In a wide-gap oxide of Ti, V, Nb, Ta, Mo or W, the gap in r²SCAN is typically 0 to 15% below the measured edge of absorption, by our tests."], "caution": "Some of these results are doubtful; see the notes after them.", "values": {"host_band_gap_eV": 4.49, "stable_charges": [1, 0], "further_charges_may_be_stable": true, "transition_levels": [{"charges": "+1/0", "above_valence_band_eV": 3.91, "below_conduction_band_eV": 0.57}]}, "structure": {"cell": {"a": 7.976}, "sites": [["Ba", "8c", 0.25, 0.25, 0.25], ["Al", "4a", 0, 0, 0], ["Nb", "4b", 0.5, 0.5, 0.5], ["O", "24e", 0.2476, 0, 0]], "relaxed_in": "r²SCAN", "starting_structure": "a calculated one from the Alexandria database"}, "ground_state": {"method": "r²SCAN", "program": "our DFT code", "energy_above_hull_meV_per_atom": 10, "magnetic_order": "none"}, "notes_on_the_results": {"notes": ["VASP then ran HSE06 on two of the defect's structures and on the perfect cell, with the atoms held. Those are the states that were stable in r²SCAN or might become so, and the hybrid hasn't tested any other charge. The valence-band top is the perfect cell's highest level, moved by r²SCAN's step from its k-point to the true top, and the gap of 4.5 eV is HSE06's by our DFT code.", "As the Fermi level rises through the gap, the defect's charge goes from +1 to 0. (+1/0) lies 3.91 eV above the valence-band top and 0.57 eV below the conduction-band bottom. No negative state was found to be stable in the gap (but no starting structure put a second electron into the first one's distortion).", "Counting from the valence-band top, the study from r²SCAN's energies, in the same gap, has (+1/0) at 3.87 eV. That study's energy at a charge of 0 isn't plain r²SCAN's, whose self-interaction tends to spread a carrier. The trapped electron's energy is taken from its orbital, as calculated in the same structure without that carrier.", "At a charge of +1, it has 6 O at 1.86 Å, where Al had 6 O at 1.97 Å. At a charge of 0, with one unpaired electron and 82% of the atoms' spin on one Nb, it has 6 O at 1.77 to 1.89 Å, where Al had 6 O at 1.97 Å.", "With self-interaction taken out, the study in r²SCAN traps an electron 0.62 eV from the conduction-band bottom, at a charge of 0. Methods can differ by half an eV or more on such a carrier, even on one structure.", "At a charge of −1 the extra electrons spread widely from each of the search's usual starting structures that settled in PBEsol, whose conduction band lies too low. So four distorted starting structures were relaxed again at a k-point where that band lies 0.05 eV higher. None gave a settled structure with those electrons localised in the gap. A DX centre isn't ruled out."], "on_the_method": {"known_error": "Twenty donors' levels were 0.13 eV from measured ones on average, but the eight deeper than 0.1 eV were 0.3 off and the worst 1.2."}}, "run_times": {"this_property": ["Our DFT code, r²SCAN single point (10 atoms, 4×4×4 k-mesh): 4 s on 4 vCPUs (AMD EPYC).", "Our DFT code, HSE06 single point (10 atoms, 4×4×4 k-mesh): 10 s on 16 vCPUs (AMD EPYC).", "Our DFT code, r²SCAN single point with band energies (10 atoms, 5×5×5 k-mesh, bands at 4 k-points): 6 s on 4 vCPUs (AMD EPYC).", "Our DFT code, r²SCAN DFPT Γ-point phonons, permittivity and Born charges with their ground state (10 atoms, 4×4×4 k-mesh, further k-points of its own for the field's response): 22 s on 4 vCPUs (AMD EPYC).", "pydefect, finite-size charge corrections, 17 runs: 2 to 4 s each on 4 vCPUs, summing to 37 s.", "Its runs, timed or not, include those on the perfect crystal, and the semilocal search for the defect's structures."]}}